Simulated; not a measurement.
{"formula": "BaInSn", "space_group": "P-6m2", "property": "Mössbauer parameters", "of": {"nucleus": "119Sn"}, "method": {"name": "r²SCAN", "program": "dft", "known_error": "In our tests its isomer shifts missed 27 measured ones by 0.12 mm/s on average, and its splittings were typically a quarter off, and too large for tin(II)."}, "notes": ["The parameters are for atoms at rest. Velocities are for the γ ray of 23.87 keV. The splitting has the sign of eQVzz, for the excited level's tabulated quadrupole moment Q of −132 mb (Stone, IAEA, INDC(NDS)-0833, 2021).", "The isomer shift is against CaSnO₃ or SnO₂, from the density at the nucleus by a straight line that is fitted to the measured shifts of 27 sites. How well it ranks similar crystals hasn't been tested.", "Spin–orbit coupling is left out, which can move the gradients at and beside In and Sn. In our tests it moved some heavy elements' by next to nothing, and Bi's in Bi₂Se₃ by over half."], "caution": "The crystal's structure or ground state is in some doubt; see the notes after the results.", "structure": {"cell": {"a": 4.891, "c": 5.133}, "sites": [["Ba", "1a", 0, 0, 0], ["In", "1d", "1/3", "2/3", 0.5], ["Sn", "1f", "2/3", "1/3", 0.5]], "relaxed_in": "r²SCAN", "starting_structure": "a guess, made by putting other elements into a known structure and scaling its cell"}, "values": {"sites": {"Sn": {"isomer_shift_mm_per_s": 1.94, "quadrupole_splitting_mm_per_s": 1.05, "Vzz_1e21_V_per_m2": -12.6, "asymmetry": 0, "Vzz_axis": "along c"}}}, "ground_state": {"method": "r²SCAN", "program": "dft", "energy_above_hull_meV_per_atom": 57, "magnetic_order": "none"}, "notes_on_the_results": {"notes": ["By Löwdin's projections, Sn's valence shell holds 1.28 s and 2.87 p electrons, of which the p orbital along the axis of Vzz holds 1.11 electrons, and the two across it 0.88 each on average. These counts move charge from anions to cations, so they compare only between sites with like neighbours, and to about 0.03 electron. In our tests such counts followed large changes of a gradient, but not always those of about 10%. In a few test crystals an s electron was worth about +3.6 mm/s of shift, and a p electron −0.4.", "The remaining notes are on the crystal's structure and ground state.", "The crystal lies 57 meV per atom above another structure of this formula, one from OQMD in space group P6_3/mmc."]}, "run_times": {"this_property": ["r²SCAN single point with electric field gradients (3 atoms, 11,638 k-points): 21 s on 16 vCPUs (Intel Xeon).", "r²SCAN single point with electric field gradients (3 atoms, 4,624 k-points): 44 s on 4 vCPUs (Intel Xeon).", "r²SCAN single point (3 atoms, 2,548 k-points): 35 s on 4 vCPUs (Intel Xeon).", "Together these used 11 vCPU-minutes."]}}